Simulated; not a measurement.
{"formula": "LiCaSb", "space_group": "Pnma", "property": "electric field gradients and quadrupole couplings", "method": {"name": "r²SCAN", "program": "dft", "known_error": "In our tests on 74 crystals, 83 quadrupole couplings of various elements lay typically 10% from the measured ones, and within 25% four times in five, though small ones can be far off."}, "notes": ["The gradients are for atoms at rest. Vzz is the tensor's principal value of largest size. A coupling is the size of eQVzz/h, for the isotope's tabulated quadrupole moment Q (Stone, IAEA, INDC(NDS)-0833, 2021).", "Spin–orbit coupling is left out, which can move the gradients at and beside Sb. In our tests it moved some heavy elements' by next to nothing, and Bi's in Bi₂Se₃ by over half.", "The remaining notes are on the crystal's structure and ground state.", "With spin–orbit coupling a gap in r²SCAN is usually too narrow, so it needn't be nearer the real one than the gap without."], "caution": "The crystal's structure or ground state is in some doubt; see the notes after the results.", "structure": {"cell": {"a": 7.657, "b": 4.626, "c": 8.321}, "sites": [["Li", "4c", 0.1507, 0.25, 0.0721], ["Ca", "4c", 0.0106, 0.25, 0.7023], ["Sb", "4c", 0.2685, 0.25, 0.4002]], "relaxed_in": "r²SCAN", "starting_structure": "a calculated one from the Materials Project"}, "values": {"sites": {"Li": {"Vzz_1e21_V_per_m2": 0.024, "asymmetry": 0.53, "isotope": "7Li", "quadrupole_coupling_size_MHz": 0.023, "highest_NQR_line_MHz": 0.012}, "Ca": {"Vzz_1e21_V_per_m2": 1.04, "asymmetry": 0.3, "isotope": "43Ca", "quadrupole_coupling_size_MHz": 1.03, "highest_NQR_line_MHz": 0.219}, "Sb": {"Vzz_1e21_V_per_m2": 4.77, "asymmetry": 0.2, "Vzz_axis": "at 57° to its shortest bond (to Li)", "isotope": "121Sb", "quadrupole_coupling_size_MHz": 62.6, "highest_NQR_line_MHz": 18.6}}}, "ground_state": {"method": "r²SCAN", "program": "dft", "energy_above_hull_meV_per_atom": 0, "magnetic_order": "none"}, "notes_on_the_results": {"notes": ["By Löwdin's projections, Sb's p orbital along the axis of Vzz holds 1.49 electrons, and the two across it 1.51 each on average. These counts move charge from anions to cations, so they compare only between sites with like neighbours, and to about 0.03 electron. In our tests an imbalance of under 0.2 electron followed the gradient poorly.", "The remaining notes are on the crystal's structure and ground state.", "Without spin–orbit coupling, a narrow gap in r²SCAN of a compound of Sb, Te, Hg or Tl can be too wide as well as too narrow."]}, "run_times": {"this_property": ["r²SCAN single point with electric field gradients (12 atoms, 144 k-points): 18 s on 4 vCPUs (AMD EPYC).", "r²SCAN single point (12 atoms, 144 k-points): 25 s on 4 vCPUs (AMD EPYC).", "Together these used 2.9 vCPU-minutes."]}}